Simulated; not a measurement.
{"material": "amorphous SiO₂/largely crystalline HfO₂ with an oxide layer of 75% Ac and 25% Gd", "family": "dipole layers between amorphous silica and largely crystalline hafnia", "design": {"dopant": "Gd", "codopant": "Ac", "share": 75}, "added_cations_1e14_per_cm2": {"Ac": 5.44, "Gd": 1.81}, "method": "Learned potentials made this structure. NEP89 quenched the two films, and PET-MAD relaxed them, and then, with every mass set to 25 u, melted the middle of the stack at 5000 K, held it at 3200 K for 4.5 ps, cooled it to 1400 K in 9 ps and then to 100 K, and relaxed it. r²SCAN in VASP at 420 eV (PAW, Γ point, dipole correction) then relaxed it for up to 12 steps, towards 0.12 eV/Å. Atoms tagged 0 stayed where the potentials put them, and those tagged 2 moved as one body. A threshold shift is the vacuum step of a blank, which is the same stack with a layer of HfO₂, less this stack's. The learned potential is poor for open 4f shells, so it melted Y in place of Gd, and only the DFT relaxation tells the two apart. There Gd is trivalent, with its 4f electrons held in the core, so their levels are left out of the gap. Our DFT code has no PAW file of Eu, Gd or Yb with 4f in the core, so VASP calculated these cells. The undoped ones are our DFT code's.", "check_against_measurements": "This method missed its check: for six elements, differences between mean shifts were 0.32 V off, where 0.25 was allowed and predicting no change gives 0.44. That supports a large change's direction, and not its size. The other quantities are unchecked. No measured shift was compared for Ac. Measured with Gd alone, in other stacks: about −0.35 V from a cap of unknown dose, though +0.11 V without the gate's silicon overlayer (Caraveo-Frescas et al., Applied Physics Letters, 2012).", "limits": "There is no silicon channel, gate metal or fixed charge, and the layer was put at the interface by hand. The potentials have no explicit long-range electrostatics. PET-MAD's energies favour large dipoles more than r²SCAN's do, so it probably exaggerates differences between layers. The slab's free faces can set its gap. The melt's height is fixed by an assumed volume for each oxide, which the added thickness mostly repeats.", "note": "This is one small glass. Its step scatters from glass to glass by 0.6 to 1.2 V, depending on the layer, so only the mean of many is a prediction. A state's shares are of its weight inside VASP's PAW spheres, and another division would give other shares.", "zero_of_the_shifts": "The blank only adds HfO₂ to HfO₂, which should shift nothing, yet its vacuum step lies 0.26 ± 0.05 V from that of the stack with no layer, for an unknown cause. So the zero of these shifts is unsure by about that much, and those from the blank were mostly more negative than the measured ones.", "threshold_shift_of_all_cells_V": {"mean": -0.62, "standard_error": 0.065, "cells": 128, "mean_from_the_stack_with_no_layer": -0.355}, "r2SCAN": {"vacuum_step_hafnia_less_silica_eV": 0.76, "slab_gap_eV": 4.057, "highest_filled_state_shares": {"Si": 0.0, "O": 0.91, "Hf": 0.09, "Ac": 0.0, "Gd": 0.0}, "lowest_empty_state_shares": {"Si": 0.06, "O": 0.25, "Hf": 0.55, "Ac": 0.07, "Gd": 0.08}, "threshold_shift_V": -1.157, "largest_force_left_eV_per_angstrom": 0.093, "dopants": {"Ac": {"effective_coordination_number": 7.16, "oxygen_bond_angstrom": 2.625, "share_of_its_oxygens_on_Si": 0.57, "share_of_its_oxygens_on_Hf": 0.54}, "Gd": {"effective_coordination_number": 5.02, "oxygen_bond_angstrom": 2.275, "share_of_its_oxygens_on_Si": 0.5, "share_of_its_oxygens_on_Hf": 0.4}}, "Si_O_Si_bridges": 39, "oxygens_on_one_Si": 18, "O_O_bonds": 0}, "structure_from_the_learned_potentials": {"cell_angstrom": [10.5, 10.5, 31.0], "elements": "Si O O Si Si Si Si O O Si Si O Si O O O O O O Si O O Si O O O O Si O Si O Si O O O O O O Si O O O Si O Si O Si Si O Si O Si Si O O Si O O O O O O O Si O Si O O O O O O O O O O Hf O O O O O O Hf Hf O Hf Hf Hf Hf O Hf O O Hf Hf Hf O O O O O O Hf Hf O O O O O O O Hf O O Hf O O O O O Hf O Hf O O O O O O O Hf O Hf O Hf Hf O O O Hf O Hf Hf O O Ac O O O Ac O O O Gd O Ac O Ac Ac Gd Ac O O", "tags": "11100111110010101000110110011010100010101011100001110010100110110111010111121121121111111211121121112122112111212211122121112212122112112111221111111111111111111111", "positions_angstrom": [[4.695, 2.388, 14.422], [4.195, 4.746, 10.697], [5.641, 1.212, 14.928], [3.596, 3.694, 6.758], [5.059, 10.08, 8.578], [8.52, 2.546, 12.21], [2.94, 3.59, 16.865], [10.05, 9.941, 12.509], [1.359, 3.389, 16.47], [5.701, 8.759, 15.994], [6.963, 6.134, 8.346], [6.933, 4.547, 8.636], [0.069, 0.495, 11.427], [4.485, 0.013, 5.368], [7.667, 1.354, 12.848], [4.47, 0.942, 7.882], [1.659, 0.706, 11.946], [0.477, 1.61, 8.025], [4.698, 9.013, 7.431], [1.615, 8.083, 7.217], [2.994, 5.374, 12.912], [10.133, 5.797, 9.488], [4.222, 6.594, 6.711], [0.233, 4.63, 11.719], [7.996, 3.475, 10.959], [10.227, 4.294, 7.368], [6.672, 10.283, 8.745], [4.527, 8.915, 11.327], [3.56, 2.025, 13.232], [5.058, 1.201, 6.365], [8.464, 7.638, 11.79], [3.952, 9.093, 5.967], [10.239, 0.049, 9.919], [4.401, 7.62, 5.431], [2.312, 8.982, 6.008], [0.42, 6.954, 7.145], [3.698, 2.959, 15.584], [8.428, 6.353, 7.643], [4.283, 3.346, 9.856], [5.656, 6.439, 7.454], [8.654, 7.159, 16.848], [4.059, 3.789, 8.306], [3.245, 1.141, 11.892], [3.433, 2.114, 10.605], [7.204, 3.247, 9.555], [4.502, 2.638, 5.914], [7.608, 0.792, 7.846], [0.862, 3.185, 7.842], [8.03, 2.126, 8.717], [7.002, 7.262, 11.236], [10.484, 5.482, 14.508], [0.798, 4.984, 10.262], [9.959, 5.845, 7.884], [2.048, 3.235, 6.742], [7.692, 6.826, 14.358], [10.395, 0.1, 8.279], [6.853, 7.066, 9.651], [1.39, 3.783, 9.269], [3.802, 5.15, 6.11], [3.881, 7.435, 11.57], [4.004, 10.207, 12.18], [8.996, 0.065, 7.417], [8.772, 3.594, 13.434], [3.256, 5.888, 11.406], [0.916, 9.347, 8.018], [7.507, 6.576, 15.916], [5.755, 2.686, 9.979], [4.295, 9.506, 9.852], [6.688, 1.162, 6.53], [1.981, 6.079, 10.46], [2.917, 7.122, 7.626], [6.114, 8.655, 11.587], [4.114, 7.423, 22.476], [1.573, 3.452, 20.974], [5.467, 0.809, 19.333], [6.837, 0.316, 25.632], [0.442, 1.428, 16.875], [1.411, 0.815, 21.44], [8.766, 6.092, 23.992], [2.74, 10.238, 19.136], [7.128, 9.541, 16.083], [10.031, 4.052, 23.25], [5.27, 4.81, 18.596], [4.554, 9.688, 19.976], [8.388, 7.792, 20.046], [9.216, 7.645, 21.906], [2.337, 1.72, 19.977], [7.342, 4.825, 18.238], [0.239, 2.423, 22.368], [5.364, 5.893, 24.501], [1.368, 8.194, 21.348], [5.74, 2.306, 22.707], [4.553, 7.664, 19.567], [3.677, 9.484, 24.46], [5.374, 6.685, 21.234], [10.411, 6.002, 22.678], [7.703, 7.671, 23.286], [6.536, 2.836, 20.891], [7.318, 4.976, 16.201], [0.788, 2.113, 18.778], [6.749, 4.894, 25.476], [1.621, 5.183, 18.843], [0.469, 7.593, 23.756], [5.597, 9.935, 24.441], [3.444, 6.005, 18.808], [6.734, 8.298, 21.368], [7.51, 2.759, 23.542], [7.257, 6.194, 19.711], [9.998, 5.582, 20.758], [6.483, 6.003, 22.764], [2.088, 2.556, 23.376], [10.005, 7.828, 18.76], [2.841, 0.627, 23.204], [6.162, 7.963, 24.612], [8.952, 0.929, 17.302], [8.963, 9.293, 17.185], [6.966, 2.863, 18.212], [6.482, 0.348, 22.824], [4.722, 4.179, 23.478], [3.972, 2.521, 21.126], [3.61, 6.624, 25.004], [3.018, 4.196, 22.356], [3.866, 5.266, 20.714], [0.941, 8.95, 19.662], [8.645, 9.35, 23.903], [9.989, 0.884, 23.347], [2.222, 7.716, 18.245], [9.001, 2.48, 25.581], [6.047, 7.156, 16.434], [1.937, 5.718, 22.969], [4.557, 1.37, 24.028], [0.068, 4.131, 19.627], [3.396, 2.797, 18.259], [8.279, 1.008, 24.462], [3.253, 5.203, 16.836], [10.346, 9.326, 22.649], [8.403, 4.135, 24.677], [9.339, 4.493, 18.074], [9.777, 9.786, 20.605], [3.909, 10.332, 21.643], [2.56, 7.751, 23.759], [1.555, 9.682, 23.508], [5.233, 2.89, 19.398], [2.562, 9.333, 16.96], [0.5, 9.924, 17.652], [9.988, 1.985, 11.722], [7.677, 2.375, 15.439], [6.496, 6.011, 12.103], [2.032, 0.521, 15.934], [1.835, 8.297, 15.471], [0.555, 6.252, 16.737], [9.558, 2.666, 20.75], [4.551, 9.277, 16.994], [9.558, 9.276, 15.22], [9.014, 5.734, 12.878], [5.326, 8.544, 14.441], [7.712, 9.484, 13.521], [10.272, 1.645, 14.954], [1.058, 3.539, 13.795], [8.076, 1.048, 19.805], [0.826, 9.95, 14.327], [5.072, 5.974, 14.043], [5.654, 3.637, 14.056], [7.708, 9.246, 18.826]]}, "structure_after_r2SCAN": {"cell_angstrom": [10.5, 10.5, 31.0], "elements": "Si O O Si Si Si Si O O Si Si O Si O O O O O O Si O O Si O O O O Si O Si O Si O O O O O O Si O O O Si O Si O Si Si O Si O Si Si O O Si O O O O O O O Si O Si O O O O O O O O O O Hf O O O O O O Hf Hf O Hf Hf Hf Hf O Hf O O Hf Hf Hf O O O O O O Hf Hf O O O O O O O Hf O O Hf O O O O O Hf O Hf O O O O O O O Hf O Hf O Hf Hf O O O Hf O Hf Hf O O Ac O O O Ac O O O Gd O Ac O Ac Ac Gd Ac O O", "tags": "11100111110010101000110110011010100010101011100001110010100110110111010111121121121111111211121121112122112111212211122121112212122112112111221111111111111111111111", "positions_angstrom": [[4.732, 2.579, 14.404], [4.256, 4.789, 10.668], [5.571, 1.427, 15.101], [3.596, 3.694, 6.758], [5.059, 10.08, 8.578], [8.565, 2.628, 12.243], [3.058, 3.882, 16.816], [10.14, 9.983, 12.5], [1.46, 3.659, 16.497], [5.874, 9.017, 15.992], [6.963, 6.134, 8.346], [6.933, 4.547, 8.636], [0.115, 0.557, 11.42], [4.485, 0.013, 5.368], [7.703, 1.446, 12.899], [4.47, 0.942, 7.882], [1.696, 0.819, 11.942], [0.477, 1.61, 8.025], [4.698, 9.013, 7.431], [1.615, 8.083, 7.217], [3.094, 5.432, 12.91], [10.189, 5.824, 9.476], [4.222, 6.594, 6.711], [0.314, 4.661, 11.707], [8.015, 3.515, 10.961], [10.227, 4.294, 7.368], [6.672, 10.283, 8.745], [4.561, 8.979, 11.343], [3.643, 2.133, 13.193], [5.058, 1.201, 6.365], [8.499, 7.681, 11.704], [3.952, 9.093, 5.967], [10.283, 0.072, 9.916], [4.401, 7.62, 5.431], [2.312, 8.982, 6.008], [0.42, 6.954, 7.145], [3.654, 3.338, 15.392], [8.428, 6.353, 7.643], [4.318, 3.38, 9.858], [5.656, 6.439, 7.454], [8.75, 7.31, 16.917], [4.059, 3.789, 8.306], [3.286, 1.225, 11.888], [3.444, 2.164, 10.571], [7.225, 3.259, 9.571], [4.502, 2.638, 5.914], [7.608, 0.792, 7.846], [0.862, 3.185, 7.842], [8.03, 2.126, 8.717], [7.006, 7.307, 11.242], [10.655, 5.676, 14.476], [0.862, 5.017, 10.256], [9.959, 5.845, 7.884], [2.048, 3.235, 6.742], [7.834, 7.054, 14.356], [10.395, 0.1, 8.279], [6.829, 7.048, 9.657], [1.39, 3.783, 9.269], [3.802, 5.15, 6.11], [3.904, 7.51, 11.573], [4.024, 10.283, 12.164], [8.996, 0.065, 7.417], [8.868, 3.684, 13.443], [3.344, 5.942, 11.405], [0.916, 9.347, 8.018], [7.634, 6.789, 15.908], [5.776, 2.684, 9.968], [4.295, 9.534, 9.852], [6.688, 1.162, 6.53], [2.063, 6.093, 10.441], [2.917, 7.122, 7.626], [6.155, 8.738, 11.552], [4.376, 7.635, 22.398], [1.829, 3.697, 20.901], [5.611, 1.128, 19.234], [7.102, 0.556, 25.538], [0.627, 1.643, 16.876], [1.692, 1.075, 21.376], [9.032, 6.333, 23.898], [2.937, 10.498, 19.062], [7.32, 9.78, 16.052], [10.296, 4.292, 23.156], [5.495, 5.099, 18.51], [4.768, 9.95, 19.813], [8.62, 8.033, 20.004], [9.488, 7.876, 21.836], [2.604, 1.968, 19.913], [7.581, 5.106, 18.187], [0.506, 2.665, 22.29], [5.63, 6.133, 24.407], [1.61, 8.437, 21.255], [5.991, 2.578, 22.64], [4.794, 7.911, 19.524], [3.943, 9.724, 24.366], [5.648, 6.921, 21.15], [10.673, 6.241, 22.6], [7.969, 7.911, 23.191], [6.752, 3.117, 20.833], [7.408, 5.181, 16.149], [1.033, 2.324, 18.756], [7.014, 5.134, 25.381], [1.872, 5.42, 18.791], [0.734, 7.834, 23.661], [5.862, 10.175, 24.347], [3.673, 6.274, 18.754], [7.017, 8.508, 21.339], [7.776, 2.999, 23.448], [7.493, 6.429, 19.696], [10.264, 5.808, 20.693], [6.742, 6.244, 22.684], [2.354, 2.796, 23.282], [10.208, 8.101, 18.696], [3.106, 0.868, 23.11], [6.428, 8.203, 24.518], [9.146, 1.119, 17.295], [9.147, 9.501, 17.166], [7.18, 3.152, 18.183], [6.748, 0.588, 22.73], [4.988, 4.42, 23.384], [4.21, 2.775, 21.072], [3.876, 6.864, 24.909], [3.272, 4.434, 22.274], [4.14, 5.491, 20.638], [1.165, 9.205, 19.59], [8.911, 9.59, 23.809], [10.255, 1.124, 23.253], [2.434, 7.978, 18.213], [9.267, 2.72, 25.487], [6.188, 7.404, 16.428], [2.203, 5.959, 22.875], [4.823, 1.61, 23.934], [0.319, 4.36, 19.561], [3.617, 3.086, 18.161], [8.544, 1.248, 24.368], [3.445, 5.488, 16.765], [10.608, 9.562, 22.581], [8.669, 4.375, 24.582], [9.557, 4.736, 18.05], [10.016, 10.028, 20.561], [4.157, 10.573, 21.509], [2.826, 7.992, 23.665], [1.821, 9.923, 23.414], [5.446, 3.203, 19.342], [2.779, 9.598, 16.924], [0.707, 10.148, 17.592], [9.989, 2.025, 11.683], [7.707, 2.474, 15.469], [6.468, 6.122, 12.171], [2.244, 0.784, 15.962], [2.107, 8.528, 15.455], [0.737, 6.521, 16.701], [9.814, 2.923, 20.698], [4.769, 9.531, 17.058], [9.773, 9.303, 15.25], [9.13, 5.844, 12.907], [5.46, 8.783, 14.45], [7.849, 9.527, 13.476], [10.472, 1.75, 14.951], [1.214, 3.662, 13.816], [8.271, 1.309, 19.777], [0.983, 10.136, 14.322], [5.096, 6.103, 14.206], [5.765, 3.757, 14.016], [7.892, 9.475, 18.804]]}, "run_times": ["melt and quench of 2 cells with the learned potential PET-MAD, 64 runs (164 atoms): 2,941 to 5,178 s each on 4 vCPUs (AMD EPYC, Intel Xeon).", "r²SCAN relaxation in VASP, 128 runs (164 atoms): 1,108 to 4,688 s each on 16 vCPUs (AMD EPYC, Intel Xeon).", "HSE06 single point in VASP, 4 runs (164 atoms): 1,620 to 2,258 s each on 16 vCPUs (AMD EPYC, Intel Xeon)."]}